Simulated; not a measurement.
{"formula": "MgBeO2", "space_group": "Pna2_1", "property": "point defect", "of": {"defect": "Li on Be's site"}, "method": {"name": "HSE06 supercell at one k-point, with the atoms held where r²SCAN left them after a search in PBEsol, and corrected for its size", "program": "VASP 6.6.1, with our DFT code for the band gap and the permittivities, and pydefect 0.10.1 for the correction", "known_error": "Only two deep acceptors' levels were checked, which were 0.06 and 0.13 eV deeper than measured; it binds localised holes less deeply than our study in r²SCAN, by up to 2 eV in the widest gaps."}, "notes": ["Charges from +3 to −1 were calculated, in a supercell of 128 atoms whose images lie 11.1 Å apart. There, at one mean-value k-point, away from Γ, VASP relaxed 17 defect structures with PBEsol, and then, with r²SCAN, the best at each charge that the defect held. A relaxation stops, often at its first step in the second functional, once it is predicted to gain under 4 meV more in the first or 8 meV in the second, and that gain is counted. One that runs out of steps may have up to 50 meV left. The size correction (after Kumagai and Oba) uses a static permittivity of 6.5 to 7.8 by axis.", "This Li has no valence electron left to give once the defect's charge is −1, so at +1 the further holes are on the host's atoms. Only the nearest neighbours are listed, so longer bonds may be left out.", "The remaining notes are on the crystal's structure and ground state.", "The gap in r²SCAN is typically 20 to 30% too narrow, by our tests."], "caution": "Some of these results are doubtful; see the notes after them.", "structure": {"cell": {"a": 5.135, "b": 6.017, "c": 4.679}, "sites": [["Mg", "4a", 0.099, 0.1213, 0], ["Be", "4a", 0.0703, 0.6247, 0.0152], ["O", "4a", 0.0468, 0.5982, 0.3634], ["O", "4a", 0.1083, 0.1504, 0.4261]], "relaxed_in": "r²SCAN", "starting_structure": "a calculated one from the Alexandria database"}, "values": {"host_band_gap_eV": 6.55, "stable_charges": [1, 0, -1], "further_charges_may_be_stable": true, "transition_levels": [{"charges": "+1/0", "above_valence_band_eV": 0.89, "below_conduction_band_eV": 5.67}, {"charges": "0/-1", "above_valence_band_eV": 1.14, "below_conduction_band_eV": 5.41}]}, "ground_state": {"method": "r²SCAN", "program": "our DFT code", "energy_above_hull_meV_per_atom": 103, "magnetic_order": "none"}, "notes_on_the_results": {"notes": ["VASP then ran HSE06 on three of the defect's structures and on the perfect cell, with the atoms held. Those are the states that were stable in r²SCAN or might become so, and the hybrid hasn't tested any other charge. The valence-band top is the perfect cell's highest level, moved by r²SCAN's step from its k-point to the true top, and the gap of 6.6 eV is HSE06's by our DFT code.", "As the Fermi level rises through the gap, the defect's charge goes from +1 to 0, then −1. (+1/0) lies 0.89 eV above the valence-band top and 5.67 eV below the conduction-band bottom. (0/−1) lies 1.14 eV above the valence-band top and 5.41 eV below the conduction-band bottom.", "Counting from the valence-band top, the study from r²SCAN's energies, in the same gap, has (0/−1) at 2.05 eV. That study's energy at a charge of 0 isn't plain r²SCAN's, whose self-interaction tends to spread a carrier. The trapped hole's energy is taken from its orbital, as calculated in the same structure without that carrier.", "At a charge of −1, it has 4 O at 1.83 to 1.90 Å, where Be had 4 O at 1.63 to 1.71 Å. At a charge of 0, with one unpaired electron and 68% of the atoms' spin on one O, it has 4 O at 1.78 to 2.08 Å, where Be had 4 O at 1.63 to 1.71 Å. At a charge of +1, it has 4 O at 1.76 to 2.15 Å, where Be had 4 O at 1.63 to 1.71 Å, and lies 0.6 Å off the site, and one O atom has moved 0.9 Å off its site, and two O have formed a bond of 1.52 Å.", "At a charge of +1, HSE06 leaves a force of 0.8 eV/Å, net of any in the perfect cell, on an atom, so that state might gain up to some tenths of an eV by relaxing. With self-interaction taken out, the study in r²SCAN traps a hole 2.05 eV from the valence-band top, at a charge of 0. Methods can differ by half an eV or more on such a carrier, even on one structure.", "No starting structure put a second hole into the first one's distortion, so a state with two may lie lower than any here, which would deepen its level or add one.", "In the study in r²SCAN, the last hole at a charge of +1 is bound hardly more deeply, if at all, than one that traps itself in the perfect crystal, which gains 0.82 eV with its self-interaction avoided. So it may belong or pass to the host, and that charge may not be stable. HSE06 often makes so wide a gap too narrow, by a few tenths of an eV or, in the widest, by over 2 eV, so levels may lie further from one edge or both than is given, and one just inside the true gap may be missed."]}, "run_times": {"this_property": ["Our DFT code, r²SCAN single point (16 atoms, 72 k-points): 13 s on 4 vCPUs (Intel Xeon).", "Our DFT code, HSE06 single point with band energies (16 atoms, 36 k-points, bands at 1 k-point): 20 s on 16 vCPUs (Intel Xeon).", "Our DFT code, r²SCAN single point with band energies (16 atoms, 180 k-points, bands at 4 k-points): 17 s on 4 vCPUs (Intel Xeon).", "Our DFT code, r²SCAN DFPT Γ-point phonons, permittivity and Born charges with their ground state (16 atoms, 72 k-points, further k-points of its own for the field's response): 23 s on 16 vCPUs (AMD EPYC).", "pydefect, finite-size charge corrections, 27 runs: 1 to 4 s each on 4 vCPUs, summing to 62 s.", "Its runs, timed or not, include those on the perfect crystal, and the semilocal search for the defect's structures."]}}